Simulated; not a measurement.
{"material": "amorphous SiO₂/largely crystalline HfO₂ with an oxide layer of 50% In and 50% Na", "family": "dipole layers between amorphous silica and largely crystalline hafnia", "design": {"dopant": "Na", "codopant": "In", "share": 50}, "added_cations_1e14_per_cm2": {"In": 3.63, "Na": 3.63}, "method": "Learned potentials made this structure. NEP89 quenched the two films, and PET-MAD relaxed them, and then, with every mass set to 25 u, melted the middle of the stack at 5000 K, held it at 3200 K for 4.5 ps, cooled it to 1400 K in 9 ps and then to 100 K, and relaxed it. r²SCAN at 500 eV (PAW, Γ point, dipole correction) then relaxed it for up to 12 steps, towards 0.12 eV/Å. Atoms tagged 0 stayed where the potentials put them, and those tagged 2 moved as one body. The undoped stacks' and crystalline oxides' values were calculated beforehand in the DFT code, with the same PAW files. A threshold shift is the vacuum step of a blank, which is the same stack with a layer of HfO₂, less this stack's.", "check_against_measurements": "This method missed its check: for six elements, differences between mean shifts were 0.32 V off, where 0.25 was allowed and predicting no change gives 0.44. That supports a large change's direction, and not its size. The other quantities are unchecked. No measured shift was compared for In. No measured shift was compared for Na.", "limits": "There is no silicon channel, gate metal or fixed charge, and the layer was put at the interface by hand. The potentials have no explicit long-range electrostatics. PET-MAD's energies favour large dipoles more than r²SCAN's do, so it probably exaggerates differences between layers. The slab's free faces can set its gap. The melt's height is fixed by an assumed volume for each oxide, which the added thickness mostly repeats.", "note": "This is one small glass. Its step scatters from glass to glass by 0.6 to 1.2 V, depending on the layer, so only the mean of many is a prediction. A state's shares are as the DFT code divides it among the atoms, and another division would give other shares.", "zero_of_the_shifts": "The blank only adds HfO₂ to HfO₂, which should shift nothing, yet its vacuum step lies 0.26 ± 0.05 V from that of the stack with no layer, for an unknown cause. So the zero of these shifts is unsure by about that much, and those from the blank were mostly more negative than the measured ones.", "threshold_shift_of_all_cells_V": {"mean": -0.918, "standard_error": 0.085, "cells": 128, "mean_from_the_stack_with_no_layer": -0.653}, "r2SCAN": {"vacuum_step_hafnia_less_silica_eV": -0.175, "slab_gap_eV": 3.442, "highest_filled_state_shares": {"Si": 0.05, "O": 0.94, "Hf": 0.0, "Na": 0.01, "In": 0.0}, "lowest_empty_state_shares": {"Si": 0.04, "O": 0.58, "Hf": 0.07, "Na": 0.03, "In": 0.28}, "threshold_shift_V": -1.451, "largest_force_left_eV_per_angstrom": 0.057, "dopants": {"In": {"effective_coordination_number": 4.73, "oxygen_bond_angstrom": 2.118, "share_of_its_oxygens_on_Si": 0.53, "share_of_its_oxygens_on_Hf": 0.59}, "Na": {"effective_coordination_number": 4.21, "oxygen_bond_angstrom": 2.401, "share_of_its_oxygens_on_Si": 0.53, "share_of_its_oxygens_on_Hf": 0.47}}, "Si_O_Si_bridges": 42, "oxygens_on_one_Si": 12, "O_O_bonds": 0}, "structure_from_the_learned_potentials": {"cell_angstrom": [10.5, 10.5, 29.0], "elements": "Si Si O O Si O O Si O Si Si Si O O O O Si Si O O O O Si O O O O O Si O Si O O O O O Si O Si O Si O O O O O O O O O Si O Si Si Si Si O Si O O O O O Si Si O O O O O O Si O O O O O O Hf O O O O O Hf O O Hf O Hf O O Hf O O O Hf Hf O Hf Hf O O Hf O O O O Hf Hf O Hf Hf Hf O O O O Hf O O O O O O O Hf O Hf Hf O O Hf O O O O Hf Hf Hf O Hf O O Na O Na In O In O O In O O O In Na O Na", "tags": "1001111011100101110100101010010110101001110001111110100011100001001110101122122121122222211111211212222112122221212111122211111121222121212111221111111111111111", "positions_angstrom": [[3.609, 6.524, 15.945], [10.06, 7.42, 6.592], [2.42, 7.739, 7.731], [3.626, 7.97, 9.992], [0.376, 10.336, 14.227], [0.817, 3.306, 9.97], [6.068, 5.328, 10.436], [6.4, 3.985, 7.139], [5.51, 10.187, 10.974], [2.838, 1.71, 13.594], [8.359, 2.295, 11.749], [7.18, 6.887, 6.286], [9.618, 8.591, 7.644], [3.948, 0.842, 12.786], [2.889, 2.609, 8.655], [0.674, 9.346, 10.076], [0.989, 2.301, 11.308], [7.498, 4.774, 9.917], [6.654, 5.325, 6.196], [9.944, 5.502, 12.421], [2.307, 5.9, 5.935], [6.117, 7.909, 5.555], [4.833, 4.957, 11.421], [0.992, 3.598, 7.129], [3.905, 4.139, 10.358], [8.722, 7.001, 5.726], [9.473, 7.956, 11.539], [6.251, 1.048, 8.702], [8.091, 9.01, 8.009], [5.197, 4.135, 12.714], [3.432, 8.661, 8.581], [1.821, 0.99, 10.823], [1.774, 0.679, 14.373], [0.709, 1.144, 8.576], [7.994, 3.502, 10.766], [4.889, 4.062, 7.708], [8.819, 6.475, 11.898], [2.571, 5.163, 8.409], [4.986, 8.916, 6.18], [1.587, 7.497, 11.628], [1.518, 0.095, 9.502], [0.45, 9.713, 12.739], [0.806, 8.001, 5.688], [0.138, 6.085, 7.353], [6.625, 2.439, 6.558], [5.791, 9.555, 13.662], [7.731, 0.999, 11.025], [7.489, 6.721, 12.79], [9.987, 2.073, 11.838], [8.519, 5.975, 10.289], [3.211, 7.619, 11.502], [2.778, 10.134, 8.574], [0.396, 8.646, 11.532], [1.266, 2.675, 8.464], [3.678, 4.028, 8.775], [6.469, 0.862, 7.078], [3.943, 6.254, 11.904], [4.821, 10.008, 12.456], [7.773, 2.477, 13.228], [7.447, 4.266, 8.338], [7.717, 10.283, 7.022], [4.834, 8.659, 7.787], [3.55, 8.438, 5.494], [6.754, 0.194, 10.045], [1.484, 5.181, 7.183], [7.299, 7.582, 7.772], [1.904, 2.721, 12.618], [7.674, 9.465, 9.494], [9.52, 0.662, 14.633], [5.354, 0.035, 6.153], [3.674, 8.844, 12.41], [2.321, 7.546, 6.116], [8.304, 3.011, 17.544], [0.252, 3.325, 18.321], [3.81, 4.401, 23.455], [6.255, 7.895, 23.503], [5.125, 0.806, 19.667], [6.574, 6.143, 21.691], [7.691, 0.895, 21.971], [5.559, 2.603, 17.88], [3.854, 6.14, 21.495], [9.953, 8.461, 18.0], [3.372, 6.407, 17.606], [9.108, 9.643, 21.494], [7.692, 4.394, 21.977], [9.062, 7.896, 23.452], [3.808, 0.896, 23.446], [2.443, 7.892, 21.972], [6.25, 0.891, 23.496], [8.036, 2.521, 15.16], [4.86, 10.01, 17.473], [6.61, 3.831, 15.717], [9.205, 9.788, 19.374], [5.234, 4.398, 19.609], [9.056, 0.897, 23.447], [0.675, 5.902, 17.239], [6.696, 4.292, 18.141], [10.356, 6.143, 23.08], [2.824, 7.861, 19.845], [2.443, 4.394, 21.977], [5.108, 9.641, 23.074], [6.573, 2.645, 21.688], [1.328, 9.644, 21.693], [8.86, 9.894, 16.242], [9.656, 3.745, 15.282], [6.254, 4.39, 23.506], [0.012, 0.915, 19.889], [9.102, 2.648, 21.494], [5.105, 6.142, 23.082], [2.44, 0.895, 21.975], [3.853, 2.651, 21.496], [9.681, 4.558, 17.034], [7.695, 7.893, 21.976], [4.12, 2.639, 19.419], [1.324, 6.143, 21.685], [2.658, 0.922, 19.862], [2.734, 7.825, 15.587], [8.123, 7.965, 19.831], [9.164, 2.501, 19.405], [9.06, 4.401, 23.452], [3.856, 9.641, 21.49], [1.323, 2.644, 21.685], [2.767, 2.501, 17.822], [5.381, 8.095, 19.275], [8.301, 5.817, 17.698], [0.189, 9.167, 15.375], [1.32, 1.11, 18.332], [7.649, 9.652, 18.01], [10.355, 9.643, 23.082], [4.32, 6.332, 19.429], [1.005, 7.891, 23.502], [0.999, 0.895, 23.504], [5.105, 2.644, 23.081], [2.732, 4.484, 19.742], [1.003, 4.391, 23.503], [7.941, 4.11, 19.807], [3.812, 7.894, 23.445], [3.862, 9.606, 19.269], [10.354, 2.644, 23.079], [7.195, 7.585, 18.063], [2.152, 9.833, 17.873], [6.288, 0.713, 17.989], [6.579, 9.642, 21.683], [9.102, 6.145, 21.494], [0.741, 4.52, 13.818], [7.355, 0.841, 16.1], [10.062, 6.516, 19.553], [2.205, 4.514, 17.684], [7.861, 0.954, 19.703], [1.222, 8.08, 16.988], [3.025, 5.014, 15.591], [9.909, 0.555, 17.564], [4.825, 4.123, 14.704], [3.576, 2.478, 14.758], [7.641, 8.181, 15.995], [5.047, 6.506, 15.17], [6.54, 7.714, 14.267], [0.483, 5.59, 10.351], [5.844, 6.101, 17.904], [3.697, 10.003, 15.569]]}, "structure_after_r2SCAN": {"cell_angstrom": [10.5, 10.5, 29.0], "elements": "Si Si O O Si O O Si O Si Si Si O O O O Si Si O O O O Si O O O O O Si O Si O O O O O Si O Si O Si O O O O O O O O O Si O Si Si Si Si O Si O O O O O Si Si O O O O O O Si O O O O O O Hf O O O O O Hf O O Hf O Hf O O Hf O O O Hf Hf O Hf Hf O O Hf O O O O Hf Hf O Hf Hf Hf O O O O Hf O O O O O O O Hf O Hf Hf O O Hf O O O O Hf Hf Hf O Hf O O Na O Na In O In O O In O O O In Na O Na", "tags": "1001111011100101110100101010010110101001110001111110100011100001001110101122122121122222211111211212222112122221212111122211111121222121212111221111111111111111", "positions_angstrom": [[3.897, 6.672, 15.727], [10.06, 7.42, 6.592], [2.42, 7.739, 7.731], [3.662, 7.96, 9.977], [0.649, 10.475, 14.089], [0.853, 3.344, 9.944], [6.131, 5.428, 10.352], [6.4, 3.985, 7.139], [5.592, 10.16, 10.905], [3.059, 1.849, 13.472], [8.44, 2.359, 11.697], [7.18, 6.887, 6.286], [9.618, 8.591, 7.644], [4.134, 0.955, 12.643], [2.889, 2.609, 8.655], [0.731, 9.33, 10.034], [1.061, 2.355, 11.285], [7.564, 4.839, 9.882], [6.654, 5.325, 6.196], [10.119, 5.505, 12.292], [2.307, 5.9, 5.935], [6.117, 7.909, 5.555], [4.927, 5.02, 11.358], [0.992, 3.598, 7.129], [3.96, 4.191, 10.335], [8.722, 7.001, 5.726], [9.575, 7.992, 11.567], [6.251, 1.048, 8.702], [8.091, 9.01, 8.009], [5.355, 4.156, 12.594], [3.432, 8.661, 8.581], [1.866, 1.026, 10.793], [2.052, 0.78, 14.246], [0.709, 1.144, 8.576], [8.072, 3.58, 10.732], [4.889, 4.062, 7.708], [8.962, 6.474, 11.832], [2.571, 5.163, 8.409], [4.986, 8.916, 6.18], [1.684, 7.531, 11.655], [1.537, 0.112, 9.5], [0.623, 9.827, 12.617], [0.806, 8.001, 5.688], [0.138, 6.085, 7.353], [6.625, 2.439, 6.558], [5.921, 9.637, 13.586], [7.782, 1.072, 10.976], [7.637, 6.674, 12.732], [10.06, 2.104, 11.782], [8.616, 6.027, 10.215], [3.304, 7.665, 11.512], [2.778, 10.134, 8.574], [0.499, 8.674, 11.514], [1.266, 2.675, 8.464], [3.678, 4.028, 8.775], [6.469, 0.862, 7.078], [4.035, 6.293, 11.899], [4.933, 10.066, 12.393], [7.878, 2.562, 13.172], [7.447, 4.266, 8.338], [7.717, 10.283, 7.022], [4.834, 8.659, 7.787], [3.55, 8.438, 5.494], [6.822, 0.224, 10.024], [1.484, 5.181, 7.183], [7.299, 7.582, 7.772], [2.043, 2.817, 12.524], [7.748, 9.493, 9.493], [9.835, 0.856, 14.478], [5.354, 0.035, 6.153], [3.769, 8.921, 12.373], [2.321, 7.546, 6.116], [8.707, 3.238, 17.322], [0.654, 3.556, 18.088], [4.249, 4.626, 23.236], [6.694, 8.12, 23.283], [5.525, 1.02, 19.483], [7.014, 6.368, 21.471], [8.131, 1.121, 21.751], [5.962, 2.809, 17.695], [4.293, 6.365, 21.275], [10.355, 8.673, 17.834], [3.741, 6.557, 17.384], [9.548, 9.868, 21.274], [8.131, 4.62, 21.757], [9.502, 8.121, 23.232], [4.248, 1.121, 23.226], [2.882, 8.118, 21.753], [6.689, 1.116, 23.276], [8.372, 2.749, 15.048], [5.276, 10.198, 17.29], [6.934, 4.058, 15.579], [9.622, 10.007, 19.177], [5.648, 4.607, 19.417], [9.495, 1.123, 23.228], [1.035, 6.135, 17.052], [7.082, 4.517, 17.942], [10.796, 6.368, 22.86], [3.217, 8.077, 19.61], [2.882, 4.62, 21.757], [5.547, 9.866, 22.855], [7.013, 2.871, 21.469], [1.768, 9.869, 21.473], [9.191, 10.099, 16.078], [9.994, 3.993, 15.067], [6.693, 4.616, 23.287], [0.432, 1.138, 19.667], [9.541, 2.874, 21.275], [5.545, 6.367, 22.863], [2.879, 1.12, 21.756], [4.292, 2.876, 21.277], [10.043, 4.802, 16.817], [8.134, 8.118, 21.757], [4.526, 2.854, 19.205], [1.763, 6.368, 21.466], [3.063, 1.136, 19.63], [3.068, 8.002, 15.376], [8.523, 8.177, 19.628], [9.587, 2.725, 19.192], [9.5, 4.626, 23.233], [4.295, 9.866, 21.271], [1.762, 2.869, 21.466], [3.169, 2.716, 17.607], [5.77, 8.3, 19.084], [8.663, 6.054, 17.46], [0.468, 9.297, 15.209], [1.73, 1.315, 18.104], [8.046, 9.863, 17.838], [10.794, 9.868, 22.862], [4.704, 6.528, 19.211], [1.444, 8.116, 23.283], [1.438, 1.12, 23.284], [5.544, 2.869, 22.862], [3.148, 4.704, 19.526], [1.442, 4.616, 23.283], [8.379, 4.343, 19.579], [4.251, 8.119, 23.225], [4.262, 9.817, 19.06], [10.793, 2.869, 22.86], [7.554, 7.81, 17.89], [2.558, 10.048, 17.629], [6.686, 0.919, 17.83], [7.018, 9.867, 21.463], [9.541, 6.371, 21.274], [1.161, 4.817, 13.692], [7.71, 1.06, 15.952], [10.454, 6.743, 19.317], [2.537, 4.708, 17.502], [8.28, 1.19, 19.49], [1.594, 8.289, 16.808], [3.268, 5.184, 15.361], [10.298, 0.764, 17.36], [5.122, 4.243, 14.599], [3.821, 2.626, 14.609], [7.947, 8.398, 15.817], [5.338, 6.599, 14.974], [6.813, 7.843, 14.159], [0.633, 5.642, 10.265], [6.215, 6.313, 17.71], [4.071, 10.164, 15.425]]}, "run_times": ["melt and quench of 2 cells with the learned potential PET-MAD, 64 runs (160 atoms): 1,886 to 6,805 s each on 4 vCPUs (AMD EPYC, Intel Xeon).", "r²SCAN relaxation, 128 runs (160 atoms): 115 to 591 s each on 16 vCPUs (AMD EPYC, Intel Xeon).", "HSE06 single point, 4 runs (160 atoms): 429 to 851 s each on 16 vCPUs (AMD EPYC, Intel Xeon)."]}